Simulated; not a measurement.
{"formula": "Cs2Ce2US6", "space_group": "C2/m", "property": "effective masses", "method": {"name": "r²SCAN+rVV10 without spin–orbit coupling or phonons, as the bare bands' conductivity masses, averaged over each edge's carriers at 300 K", "program": "The DFT code and BoltzTraP2 26.3.1"}, "notes": ["A carrier's mass is the harmonic mean over directions.", "The distance to the next band is the least at one k-point, among the states within 0.1 eV of the edge.", "The masses are averaged over magnetic domains.", "A density-of-states mass is that of one band with both spins which would hold as many carriers.", "The moments are held in their order, which a real crystal may have lost at 300 K. Another order, even of nearly the same energy, can halve or double a heavy mass.", "Values are capped at 50 mₑ. A heavier mass is only rough, and the interpolation's noise can make it far too light.", "In reality an actinide's 5f bands are much changed by spin–orbit coupling and by correlation, which are left out, so the figures for any edge that is made of them are only a rough guide.", "Coordinates of k are in the reciprocal axes of the conventional cell.", "The remaining notes are on the crystal's structure and ground state.", "r²SCAN leaves the 4f electron of trivalent Ce at the Fermi level, which can make an insulator a metal. A partly filled 4f shell has several states in r²SCAN, and a calculation can end in one that is up to 0.1 eV per atom above the lowest.", "A partly filled 5f shell has several states in r²SCAN, and a calculation can end in one that is up to 0.1 eV per atom above the lowest, with another gap and another ranking of the magnetic orders.", "The ground state's moments on uranium are the spins alone, without the orbital moments that spin–orbit coupling brings. The real moments on uranium, and their order, may be quite different, or they may vanish.", "r²SCAN puts the filled 5f levels of uranium too high and the empty ones too low, so the real gap may be much wider than r²SCAN's.", "r²SCAN+rVV10 can choose the wrong magnetic order, or give one to a crystal that really has none."], "caution": "Some of these results are doubtful; see the notes after them.", "structure": {"cell": {"a": 7.242, "b": 12.507, "c": 8.483, "beta": 106.92}, "sites": [["Cs", "4g", 0, 0.17, 0], ["Ce", "4h", 0, 0.3337, 0.5], ["U", "2c", 0, 0, 0.5], ["S", "4i", 0.255, 0, 0.3201], ["S", "8j", 0.2203, 0.161, 0.6801]], "relaxed_in": "r²SCAN+rVV10", "starting_structure": "a calculated one from the Alexandria database"}, "values": {"electron_mass_mₑ": 19, "electron_masses_by_direction_mₑ": {"along a": 11, "along b": 19, "normal to the ab plane": "over 50"}, "electron_density_of_states_mass_mₑ": 12, "effective_density_of_conduction_states_at_300_K_per_cm3": 1e+21, "conduction_bottom_at": "near k = (0.3, 0.27, −0.48)", "distance_to_the_next_conduction_band_of_its_spin_eV": 0.18, "distance_to_the_conduction_bottom_of_the_other_spin_eV": 0.77, "hole_mass_mₑ": 45, "hole_masses_by_direction_mₑ": {"along b": 24, "along a": 42, "normal to the ab plane": "over 50"}, "hole_density_of_states_mass_mₑ": 12, "effective_density_of_valence_states_at_300_K_per_cm3": 1.1e+21, "valence_top_at": "Γ", "distance_to_the_next_valence_band_of_its_spin_eV": 0.0, "distance_to_the_valence_top_of_the_other_spin_eV": 2.06}, "ground_state": {"method": "r²SCAN+rVV10", "program": "dft", "energy_above_hull_meV_per_atom": 24, "magnetic_order": "ferromagnetic", "kind_of_order_is_decided_in_this_method": false}, "notes_on_the_results": {"notes": ["The conduction band comes within 0.02 eV of its bottom at the zone-boundary point k = (0, 0, 0.5) too.", "Electrons, whose edge lies at a point near k = (0.3, 0.27, −0.48): 10.7 mₑ along a, 19.0 along b and 120 normal to the ab plane, with a harmonic mean of 19.4. Their band comes within 0.02 eV of that edge at the zone-boundary point k = (0, 0, 0.5), where the gap counts as direct. Their density-of-states mass, that of one band with both spins which would hold as many carriers as all their valleys do, is 11.7 mₑ. At the edge's own wavevector, the next band of its spin lies 0.30 eV higher. Among the states within 0.1 eV of the edge, that vertical distance falls to about 0.18 eV. The other spin's edge lies about 0.77 eV higher.", "The valence band comes within 0.02 eV of its top at the zone-boundary point k = (0, 0, 0.5) too.", "Holes, whose edge lies at Γ: 23.6 mₑ along b, 42.0 along a and 3800 normal to the ab plane, with a harmonic mean of 45.1. Their band comes within 0.02 eV of that edge at the zone-boundary point k = (0, 0, 0.5), where the gap counts as direct. Their density-of-states mass, that of one band with both spins which would hold as many carriers as all their valleys do, is 12.3 mₑ. At the edge's own wavevector, the next band of its spin lies 0.09 eV lower. Among the states within 0.1 eV of the edge, that vertical distance falls to zero. The other spin's edge lies about 2.06 eV lower.", "HSE06 puts the conduction bottom at zone-boundary point k = (0.5, 0.5, −0.5), so the electrons' masses may differ from these.", "HSE06 puts the valence top at zone-boundary point k = (0.5, 0.5, −0.5), so the holes' masses may differ from these.", "The gap of these bands, 0.27 eV, is well under HSE06's, 2.67, so their edges may be other states than the real ones, or have other shapes.", "The conduction band may be cerium's 4f, which r²SCAN misplaces.", "The remaining notes are on the crystal's structure and ground state.", "The magnetic order is undecided, since an order that lay near or below parallel spins in rougher runs has no final run on this structure.", "A distortion to a lower symmetry strains the crystal by up to 0.2%, which is averaged out in the structure that is given."], "on_the_method": {"known_error": "We have no test on magnets or on bands as narrow as its electrons' and holes', whose masses depend strongly on the functional, and whose real carriers often hop as small polarons."}}, "run_times": {"this_property": ["r²SCAN+rVV10 single point with band energies, 5 runs (11 atoms, 100 k-points, spin-polarised): from 42 s (bands at 1 k-point) to 77 s (bands at 320 k-points) on 16 vCPUs (Intel Xeon), summing to 5.1 min.", "BoltzTraP2, band interpolation and Boltzmann transport (11 atoms, 5 bands, 358 irreducible k-points): 2 s on 4 vCPUs (AMD EPYC).", "Together these used 81 vCPU-minutes."]}}